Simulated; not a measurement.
{"formula": "K2La2O(BO3)2", "space_group": "P2_1/c", "property": "effective masses", "method": {"name": "r²SCAN without spin–orbit coupling or phonons, as the bare bands' conductivity masses, averaged over each edge's carriers at 300 K", "program": "The DFT code and BoltzTraP2 26.3.1", "known_error": "We have no test on bands as narrow as its holes', whose masses depend strongly on the functional, and whose real carriers often hop as small polarons, while in our tests the electrons' masses of 12 semiconductors were 8% off HSE06's."}, "notes": ["A carrier's mass is the harmonic mean over directions.", "The distance to the next band is the least at one k-point, among the states within 0.1 eV of the edge.", "A density-of-states mass gives the effective density of states at 300 K, and can lie under the conductivity mass where a band isn't parabolic.", "Values are capped at 50 mₑ. A heavier mass is only rough, and the interpolation's noise can make it far too light.", "Coordinates of k are in the reciprocal axes of the conventional cell.", "The remaining notes are on the crystal's structure and ground state.", "The gap in r²SCAN is typically 20 to 30% too narrow, by our tests."], "values": {"electron_mass_mₑ": 1.3, "electron_masses_by_direction_mₑ": {"at 15° from c": 1.1, "along b": 1.2, "at 15° from the normal to the bc plane": 1.5}, "electron_density_of_states_mass_mₑ": 1.1, "effective_density_of_conduction_states_at_300_K_per_cm3": 2.9e+19, "conduction_bottom_at": "Γ", "distance_to_the_next_conduction_band_eV": 0.21, "hole_mass_mₑ": 9.4, "hole_masses_by_direction_mₑ": {"along c": 4.7, "along b": 11, "normal to the bc plane": "over 50"}, "hole_density_of_states_mass_mₑ": 9.6, "effective_density_of_valence_states_at_300_K_per_cm3": 7.5e+20, "valence_top_at": "zone-boundary point k = (0.5, 0, 0)", "distance_to_the_next_valence_band_eV": 0.0}, "structure": {"cell": {"a": 11.423, "b": 6.699, "c": 10.832, "beta": 117.26}, "sites": [["K", "4e", 0.0327, 0.0624, 0.2647], ["K", "4e", 0.1173, 0.7445, 0.0549], ["La", "4e", 0.321, 0.0824, 0.9142], ["La", "4e", 0.4802, 0.5463, 0.1795], ["B", "4e", 0.1941, 0.2469, 0.0879], ["B", "4e", 0.3029, 0.6536, 0.8537], ["O", "4e", 0.121, 0.1496, 0.9641], ["O", "4e", 0.1406, 0.1525, 0.6605], ["O", "4e", 0.1988, 0.7455, 0.8585], ["O", "4e", 0.332, 0.2424, 0.1388], ["O", "4e", 0.3495, 0.0327, 0.4118], ["O", "4e", 0.3659, 0.7491, 0.287], ["O", "4e", 0.4731, 0.6193, 0.5978]], "relaxed_in": "r²SCAN", "starting_structure": "a calculated one from the Materials Project"}, "ground_state": {"method": "r²SCAN", "program": "dft", "energy_above_hull_meV_per_atom": 0, "magnetic_order": "none"}, "notes_on_the_results": {"notes": ["Holes, whose edge lies at the zone-boundary point k = (0.5, 0, 0): 4.72 mₑ along c, 11.2 along b and 60 normal to the bc plane, with a harmonic mean of 9.44. Their density-of-states mass, with all bands and valleys, is 9.62 mₑ. At the edge's own wavevector, the next band lies 0.10 eV lower. Among the states within 0.1 eV of the edge, that vertical distance falls to zero."]}, "run_times": {"this_property": ["r²SCAN single point with band energies, 6 runs (52 atoms, 18 k-points): from 10 s (bands at 1 k-point) to 2.3 min (bands at 320 k-points) on 16 vCPUs (AMD EPYC), summing to 8.2 min.", "BoltzTraP2, band interpolation and Boltzmann transport (52 atoms, 15 bands, 307 irreducible k-points): 8 s on 4 vCPUs (Intel Xeon).", "Together these used 2.2 vCPU-hours."]}}